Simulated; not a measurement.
{"step": "Ti(cyclo[CCHCHCHCH])Cl3* → TiCl3* + cyclo[CCHCHCHCH]*", "face": "TiN(100)", "about": "Part of a network of reactions for the thermal atomic layer deposition of TiN on itself. The slab was cut from the crystal at rev-vdW-DF2's lattice (a = 4.230 Å), and is 6.4 Å thick, with its lowest 50% of atoms held and N and Ti outermost. In rev-vdW-DF2 it had the lowest surface energy of 6 endings with the film's own formula, of 6 low-index faces that aren't polar, each in its smallest cell. In rev-vdW-DF2's tests of this slab with Cl, CO and an adatom, a finer k-mesh than the energies' moved an energy of adsorption by up to 0.03 eV (1.4%), a wider cell (where the site was the same) by 0.010 eV (0.5%), and more held layers by 0.12 eV (6.2%), where the percentages are of those energies' mean size. Its low work function can bring the program's warning of density in the vacuum, but 7.5 Å more vacuum moved the energies of NH₃, NH₂ and Br by under 0.001 eV (0.1% of their binding). Vibrations are taken on a rigid slab, so by the reduced mass the stretch of a bond to one of its N, other than H's, can be a quarter or more too low.", "method": "Plane-wave PAW DFT in our DFT code. rev-vdW-DF2 made the structures and vibrations, from starts that learned potentials proposed, and r²SCAN+rVV10, optB88-vdW and RPBE are single points on those structures. optB88-vdW is close kin to rev-vdW-DF2, so their agreement shows little, and RPBE has no dispersion, so it binds large fragments too weakly. A star marks what is adsorbed. Each fragment is alone in its cell on a clean face, where a film that grows is crowded and rough. Energies are electronic, with no zero-point energy unless they say so. The slab is Ti48N48, with its lowest 48 atoms held, in a cell of 1.07 nm² by 25 Å, with a dipole correction. Its k-mesh is 2×2 shifted for structures and 3×3 for energies, which are extrapolated from a Gaussian smearing of 0.2 eV. Each energy had a search for lower electronic states. rev-vdW-DF2's also tested for a magnet, and the other methods have spin only where it found one. Wavenumbers are with the slab held still, so by the reduced mass the stretch of a bond to one of its atoms is too low, by up to about half where that atom is much the lighter. Reactants and products are each at their lowest found, and apart, from runs that aren't among those timed here. Atoms count as bonded within 1.22 times the sum of their covalent radii plus 0.1 Å, and hollows of different stacking aren't told apart.", "search": "The learned potential PET-MAD began 64 scans, and refined the lowest, which it also tried at 24 other places. Another learned potential climbed from 32 copies of the lowest tops. DFT tried 1 of the lowest paths, and a lower one may exist. Moves between sites and conformers are taken to be faster than the step. One calculator jumped between all these structures, which is the likely cause of any warning on its trajectory's energy.", "known_errors": ["Against 15 barriers of small molecules on Ru, Rh, Ir and NiAl, derived from measurements (three are those of functionals that match molecular beams, one of them RPBE), the mean absolute error was 0.41 eV (46% of the mean size) in rev-vdW-DF2, 0.50 (55%) in r²SCAN+rVV10, 0.35 (39%) in optB88-vdW and 0.16 (18%) in RPBE. On average rev-vdW-DF2 put the 7 from the gas 0.56 eV (77%) too low, the 5 splittings on the surface 0.29 eV (31%) too low and the 3 recombinations 0.28 eV (22%) too high. In rev-vdW-DF2, 29 differences between them of over 0.2 eV (0.87 on average) were 58% off, and 86% had the right sign. So rev-vdW-DF2 missed our pass mark (0.2 eV and 25%, with differences under 50% off and 85% right in sign). RPBE met it. Trends between faces are barely tested. No measured case had a halogen, a precursor or a large ligand, or was on Mo or a silicide.", "In all 26 whole reactions that were checked against tabulated enthalpies (of metal halides, carbonyls and RuO₄), all four methods put the way from the gaseous precursor to the film too far uphill, by a mean 1.6 to 1.9 eV a molecule (47% to 57% of the mean size). Their spread doesn't show this error, and how it's shared among the steps is unknown.", "A random 162 steps were searched again on PET-MAD alone, about three times as hard and from another seed. In rev-vdW-DF2 its top was over 0.1 eV lower (about 14% of a typical barrier) in 24, and that much higher in 11. Only 10 of the lower ones were converged saddles that lead to the products, and those were at most 0.5 eV lower.", "As a test of the program alone, VASP made r²SCAN+rVV10 single points on the same structures for 1099 steps of smaller fragments without spin. Its barriers differed from our DFT code's by a mean 0.004 eV (0.6% of their mean size), and by at most 0.03."], "outcome": "The top is a saddle that was converged on DFT's forces, with a negative curvature along its mode. DFT relaxations from its two sides gave the structures before and after it. Those could stop at 0.05 eV/Å, so either may be a shelf and no true minimum.", "top_above_the_reactants_eV": {"rev-vdW-DF2": 1.99, "r²SCAN+rVV10": 2.25, "optB88-vdW": 2.1, "RPBE": 1.92, "range": "0.33 eV, 16% of their mean size (0.26 eV without RPBE)"}, "reaction_energy_eV": {"rev-vdW-DF2": 1.65, "r²SCAN+rVV10": 1.6, "optB88-vdW": 1.64, "RPBE": 1.39, "range": "0.26 eV, 17% of their mean size (0.05 eV without RPBE)", "signs": "agree"}, "rates": {"about": "By transition-state theory, at kT/h over the highest in free energy of the top and the two sides, with no tunnelling, diffusion or count of equivalent paths. Where two fragments meet, a constant is per site, and is to be multiplied by both coverages. The adsorbate's atoms vibrate harmonically on a rigid slab, with imaginary modes and those under 50 cm⁻¹ raised to that, which understates the entropy of what is loosely bound.", "°C": [200, 300, 400], "forward": {"rev-vdW-DF2_zero_point_change_to_the_top_eV": 0.01, "rev-vdW-DF2_prefactor_over_the_top_at_300_°C_per_s": "8.8e+12", "log10_rate_constant_per_s": {"rev-vdW-DF2": [-8.3, -4.6, -2.0], "r²SCAN+rVV10": [-11.2, -7.0, -4.0], "optB88-vdW": [-9.6, -5.6, -2.8], "RPBE": [-7.6, -4.0, -1.5], "range": [3.6, 3.0, 2.5], "range_without_RPBE": [2.9, 2.4, 2.0]}}, "backward": {"rev-vdW-DF2_zero_point_change_to_the_top_eV": 0.05, "rev-vdW-DF2_prefactor_over_the_top_at_300_°C_per_s": "8.1e+11", "log10_rate_constant_per_s": {"rev-vdW-DF2": [7.8, 8.5, 9.0], "r²SCAN+rVV10": [4.5, 5.8, 6.7], "optB88-vdW": [6.5, 7.4, 8.1], "RPBE": [5.8, 6.8, 7.6], "range": [3.3, 2.7, 2.3], "range_without_RPBE": [3.3, 2.7, 2.3]}}}, "in_rev-vdW-DF2": {"apart": {"Ti(cyclo[CCHCHCHCH])Cl3*": "Ti to 1 N and 4 Ti; C to 1 Ti; Cl to 1 Ti (×3)", "TiCl3*": "Ti to 1 N and 4 Ti; Cl to 1 Ti (×3)", "cyclo[CCHCHCHCH]*": "C to 1 Ti (×3)"}, "along_the_path": {"before": {"eV_against_the_top_on_the_structures_mesh": -0.81, "parting_Ti1–C9_Å": 2.48, "bonded": "Ti to 1 N and 4 Ti; C to 1 N and 2 Ti; C to 1 Ti (×2); Cl to 1 Ti (×3)"}, "top": {"eV_against_the_top_on_the_structures_mesh": 0.0, "parting_Ti1–C9_Å": 3.76, "bonded": "Ti to 1 N and 4 Ti; C to 1 N and 3 Ti; Cl to 1 Ti (×3)"}, "after": {"eV_against_the_top_on_the_structures_mesh": -0.13, "parting_Ti1–C9_Å": 4.53, "bonded": "Ti to 1 N and 4 Ti; C to 1 N and 2 Ti; C to 1 Ti (×2); Cl to 1 Ti (×3)"}}, "at_the_top": {"bonds_to_the_slab_Å": {"Ti1–N(s)": [1.95], "Ti1–Ti(s)": [2.95, 2.99, 3.01, 3.02], "C2–N(s)": [1.42], "C2–Ti(s)": [2.61, 2.63, 2.66], "Cl11–Ti(s)": [2.6], "Cl12–Ti(s)": [2.63], "Cl13–Ti(s)": [2.55]}, "own_bonds_Å": {"C2–C3": 1.44, "C3–C5": 1.41, "C5–C7": 1.4, "C2–C9": 1.45, "C7–C9": 1.41, "Ti1–Cl11": 2.34, "Ti1–Cl12": 2.32, "Ti1–Cl13": 2.32}, "bader_charge_e": -0.59, "bader_charges_e": {"Ti1": 1.59, "C2": 0.13, "C3": -0.2, "C5": -0.03, "C7": -0.04, "C9": -0.25, "Cl11": -0.67, "Cl12": -0.66, "Cl13": -0.64}, "work_function_eV": {"clean": 3.17, "with_it": 4.12}, "d_band_centre_of_the_bonded_atoms_when_clean_eV": 0.79, "largest_move_of_a_slab_atom_Å": 0.15, "wavenumbers_cm-1": "17i 70 79 84 98 118 127 132 150 156 176 248 277 303 329 329 341 377 568 594 619 699 769 814 873 875 1017 1046 1065 1149 1177 1283 1313 1414 1431 3120 3134 3145 3151", "structure_Å": "Ti1 0.00 0.00 2.01; C2 0.77 -4.27 1.41; C3 1.64 -5.03 2.26; H4 2.58 -5.50 1.99; C5 1.11 -4.96 3.57; H6 1.55 -5.44 4.44; C7 -0.05 -4.18 3.56; H8 -0.67 -3.94 4.42; C9 -0.30 -3.74 2.24; H10 -1.13 -3.11 1.94; Cl11 -2.17 -0.68 2.54; Cl12 2.26 0.01 2.56; Cl13 -0.34 2.24 2.50; Ti(s) -2.12 -0.47 -0.05; Ti(s) -0.37 2.09 -0.04; Ti(s) 2.18 0.37 -0.04; Ti(s) 0.45 -2.11 -0.11; N(s) 0.03 -0.03 0.06; Ti(s) -1.32 -4.65 -0.12; Ti(s) 1.25 -6.36 -0.11; N(s) 0.87 -4.18 -0.01"}}, "run_times": ["a search for a fragment's poses with the learned potential PET-MAD (109 atoms): 853 s on 16 vCPUs (AMD EPYC).", "a search for a step's saddles with the learned potential PET-MAD (109 atoms): 2,484 s on 16 vCPUs (AMD EPYC).", "rev-vdW-DF2 search for a saddle and its ends in our DFT code, with the learned potential PET-MAD choosing the steps (109 atoms): 1,027 s on 16 vCPUs (AMD EPYC).", "rev-vdW-DF2 relaxation of a slab in our DFT code (96 atoms): 72 s on 16 vCPUs (Intel Xeon).", "rev-vdW-DF2 single point on a slab in our DFT code, with a search for lower electronic states, 2 runs (96 atoms): 53 to 339 s each on 16 vCPUs (AMD EPYC, Intel Xeon).", "r²SCAN+rVV10 single point on a slab in our DFT code, with a search for lower electronic states, 2 runs (96 to 109 atoms): 141 to 279 s each on 16 vCPUs (AMD EPYC, Intel Xeon).", "optB88-vdW single point on a slab in our DFT code, with a search for lower electronic states, 2 runs (96 to 109 atoms): 53 to 128 s each on 16 vCPUs (AMD EPYC, Intel Xeon).", "RPBE single point on a slab in our DFT code, with a search for lower electronic states, 2 runs (96 to 109 atoms): 55 to 125 s each on 16 vCPUs (AMD EPYC, Intel Xeon).", "searches for saddles and their ends with a learned potential, and not DFT (109 atoms): 23 s on one shared H100.", "rev-vdW-DF2 single point on a slab in our DFT code, with a search for lower electronic states (109 atoms): 466 s on 32 vCPUs (Intel Xeon).", "rev-vdW-DF2 force constants of an adsorbate by finite differences in our DFT code, 3 runs (109 atoms): 830 to 2,275 s each on 16 vCPUs (AMD EPYC, Intel Xeon)."]}